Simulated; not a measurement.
{"formula": "HfSiSe", "space_group": "P4/nmm", "property": "vacancy", "of": {"defect": "Se vacancy", "charge": 0}, "method": {"name": "r²SCAN supercell, relaxed in a fixed cell", "program": "dft", "known_error": "In 25 pure metals the vacancy's energy was 0.3 eV from the measured one on average and up to 1.1 eV off; no alloy or metallic compound was checked, and of magnetic compounds only two oxides, whose O vacancies were 0.3 and 0.9 eV too high."}, "notes": ["It is in a supercell of 48 atoms that repeats every 10.0 Å.", "Its cell was run without spin, so no moment was looked for.", "In the compound the chemical potential of Se is at most its element's, and wherever it is lower, the vacancy costs less by as much.", "The values leave out spin–orbit coupling."], "caution": "The crystal's structure or ground state is in some doubt; see the notes after the results.", "structure": {"origin_choice": 2, "cell": {"a": 3.528, "c": 9.292}, "sites": [["Hf", "2c", 0.25, 0.25, 0.2292], ["Si", "2a", 0.75, 0.25, 0], ["Se", "2c", 0.25, 0.25, 0.6479]], "relaxed_in": "r²SCAN", "starting_structure": "a measured one from the Crystallography Open Database"}, "values": {"formation_energy_with_its_atom_put_in_its_element_eV": 3.98, "the_same_with_no_atom_moved_eV": 4.06, "element_as": "trigonal Se (space group P3_121)", "change_of_net_moment_muB": null}, "ground_state": {"method": "r²SCAN", "program": "dft", "energy_above_hull_meV_per_atom": 0, "magnetic_order": "none"}, "notes_on_the_results": {"notes": ["Relaxing moves the nearest atoms: 4 Hf by 0.01 Å outwards.", "A learned potential (PET-OMat) gave DFT its first guess, and found no other low minimum by pushing the atoms around this vacancy.", "The remaining notes are on the crystal's structure and ground state.", "Its volume ends 6% larger and its cell's c ends 12% longer than in the measured structure from which it began, which is beyond the usual error."]}, "run_times": {"this_property": ["The learned potential PET-OMat, relaxations of a supercell with a vacancy (47 atoms, 1 defect position): 28 s on 16 vCPUs (AMD EPYC).", "r²SCAN relaxation in a fixed cell, 2 runs (16 k-points): 28 s (48 atoms, 4 steps) and 31 s (47 atoms, 6 steps) on 16 vCPUs (AMD EPYC).", "r²SCAN single point, 3 runs: from 7 s (6 atoms, 128 k-points) to 45 s (47 atoms, 16 k-points) on 4 vCPUs (AMD EPYC), summing to 70 s.", "r²SCAN single point (47 atoms, 144 k-points): 65 s on 16 vCPUs (AMD EPYC).", "Together these used 45 vCPU-minutes.", "Its runs, timed or not, include those on the perfect crystal, but not any shared ones behind its element's energy."]}}